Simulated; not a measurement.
{"formula": "Sc2VGaN", "space_group": "P4/mmm", "property": "magnetocrystalline anisotropy and orbital moments", "method": {"name": "r²SCAN with spin–orbit coupling, in the projected form, by second variation, summed by tetrahedra", "program": "dft", "known_error": "On 20 ferromagnetic metals in our tests, given their measured structures and orders, it had the measured easy direction for 16 and the anisotropy constant within a factor of two for 10, but another order can reverse its sign. r²SCAN has no unique form for spins that can tilt. On 60 random magnets with small cells, in the DFT code but with smearing, older PAW data and coarser k-meshes, the spin–orbit part in its multicollinear form, which we trust less, differed from the projected form's by a median of 21%, and had the other sign for 6. In the projected form, second variation came within 10% of self-consistent runs for 56 of the 58 of those that had both."}, "notes": ["In the calculated order, spins are opposed in all of the V–V pairs at 4.04 Å and in none at 4.36 Å. The real crystal's pattern can be another.", "The anisotropy is for 0 K, and includes the dipolar energy. We haven't tested the orbital moments against measurements.", "The remaining notes are on the crystal's structure and ground state.", "r²SCAN can give a metal moments that are too large, or that the real one lacks, and can choose the wrong order."], "caution": "Some of these results are doubtful; see the notes after them.", "structure": {"cell": {"a": 4.358, "c": 4.045}, "sites": [["Sc", "2e", 0, 0.5, 0.5], ["V", "1a", 0, 0, 0], ["Ga", "1c", 0.5, 0.5, 0], ["N", "1b", 0, 0, 0.5]], "relaxed_in": "r²SCAN", "starting_structure": "a calculated one from the Alexandria database"}, "values": {"anisotropy_constant_MJ_per_m3": -0.027, "anisotropy_energy_meV_per_magnetic_atom": -0.013, "easy_plane_at_right_angles_to": "c", "direction_is_clear_of_the_k_point_error": true, "orbital_moments_μB": {"spins along c": {"V": -0.024}, "spins along a": {"V": -0.024}}}, "ground_state": {"method": "r²SCAN", "program": "dft", "energy_above_hull_meV_per_atom": 72, "magnetic_order": "antiferromagnetic"}, "notes_on_the_results": {"notes": ["Spin–orbit coupling is added to the collinear state by second variation. In r²SCAN the spin moments within atomic spheres are V ±1.57, Ga ±0.04 μB.", "The spins lie in the plane at right angles to c. Along c they cost 0.0129 meV per magnetic atom more, so K = −0.0269 MJ/m³, to within about 0.0039 from the k-points and how they are summed.", "In meV per magnetic atom, the energy along a less that along c is made of +0.0055 from spin–orbit coupling in second variation with smearing, +0.0008 from removing the smearing and −0.0191 from the dipolar fields between the atoms (without a sample's shape). Half the change in each element's spin–orbit energy is Sc +0.0096, V +0.0104, Ga −0.0156, N +0.0010. That splits what two elements cause together equally between them, and would add up to the first part if second order were exact.", "Orbital moments are means over a site's atoms, projected on orthogonalised (Löwdin) atomic orbitals, in second variation, and positive where parallel to the atom's spin.", "The elements' parts nearly cancel, so second variation may be far off a self-consistent result.", "The dipolar part is summed over the spin density of the run without spin–orbit coupling. It leaves out each atom's field on itself, taking an atom to be all the points that lie nearest to it. With touching spheres as the atoms, it would be −0.0295 meV per magnetic atom, in place of −0.0191.", "In its projected form, r²SCAN sees the spin density only along the direction that is being tested, so a tilt of the spins away from that direction has no exchange field.", "The finest k-mesh has 3,240 points. The directions' energies are summed on it by tetrahedra, which have no smearing but converge more slowly with the k-mesh. The density, the spin and orbital moments and the elements' shares have a Gaussian smearing of 0.1 eV. The PAW data and the cutoff, of 561 eV, are the defaults of the DFT code."]}, "run_times": {"this_property": ["r²SCAN single point (10 atoms, 405 k-points, spin-polarised): 45 s on 4 vCPUs (Intel Xeon).", "NumPy and SciPy, dipolar sum over the spin density: 13 s on 4 vCPUs (Intel Xeon).", "r²SCAN single point with force-theorem magnetic anisotropy, continued from the converged state (10 atoms, 405 k-points, 3,240-point k-mesh for the non-self-consistent bands, spin-polarised): 7.3 min on 4 vCPUs (Intel Xeon).", "Together these used 33 vCPU-minutes."]}}